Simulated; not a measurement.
{"formula": "C10H12BrNO3", "space_group": "P2_1", "property": "band gap", "method": {"name": "HSE06, without phonons or spin–orbit coupling, but for the values that name the coupling", "program": "dft", "known_error": "In our tests on crystals of molecules or rare-gas atoms, HSE06's gap was 2 to 4.6 eV narrower than our G₀W₀'s and 3.8 narrower than one measured band gap, though 0.3 above one edge of absorption."}, "notes": ["Coordinates of k are in the reciprocal axes of the conventional cell."], "structure": {"cell": {"a": 7.563, "b": 7.032, "c": 9.741, "beta": 97.09}, "sites": [["C", "2a", 0.039, 0, 0.4575], ["C", "2a", 0.0512, 0.0414, 0.5978], ["C", "2a", 0.2137, 0.7601, 0.046], ["C", "2a", 0.2193, 0.0367, 0.6723], ["C", "2a", 0.2752, 0.4053, 0.1058], ["C", "2a", 0.336, 0.9434, 0.4661], ["C", "2a", 0.3472, 0.6081, 0.0976], ["C", "2a", 0.3659, 0.9883, 0.6056], ["C", "2a", 0.4138, 0.3201, 0.2153], ["C", "2a", 0.4498, 0.4836, 0.3178], ["H", "2a", 0.0645, 0.5819, 0.354], ["H", "2a", 0.1238, 0.8456, 0.2183], ["H", "2a", 0.1442, 0.4096, 0.1436], ["H", "2a", 0.1426, 0.3073, 0.9358], ["H", "2a", 0.1511, 0.7199, 0.9427], ["H", "2a", 0.2372, 0.0746, 0.7812], ["H", "2a", 0.2822, 0.8965, 0.0376], ["H", "2a", 0.3693, 0.1911, 0.2624], ["H", "2a", 0.3539, 0.48, 0.3936], ["H", "2a", 0.444, 0.9, 0.4093], ["H", "2a", 0.454, 0.606, 0.0306], ["H", "2a", 0.4666, 0.7877, 0.8332], ["O", "2a", 0.0762, 0.7795, 0.1322], ["O", "2a", 0.2664, 0.306, 0.9799], ["O", "2a", 0.4198, 0.6549, 0.2364], ["N", "2a", 0.1741, 0.9495, 0.3921], ["Br", "2a", 0.1861, 0.5202, 0.6537]], "relaxed_in": "r²SCAN+rVV10", "starting_structure": "a measured one from the Crystallography Open Database"}, "values": {"band_gap_eV": 4.39, "gap_type": "direct", "valence_top_at": "zone-boundary point k = (0, 0, 0.5)", "conduction_bottom_at": "zone-boundary point k = (0, 0, 0.5)", "least_direct_gap_eV": 4.39, "band_gap_with_spin_orbit_eV": 4.37}, "ground_state": {"method": "r²SCAN+rVV10", "program": "dft", "energy_above_hull_meV_per_atom": 269, "band_gap_eV": 3.43, "magnetic_order": "none"}, "notes_on_the_results": {"notes": ["The gap with spin–orbit coupling is HSE06's, less the 0.02 eV that the coupling takes from the gap in r²SCAN on this structure.", "The remaining notes are on the crystal's structure and ground state.", "Its volume ends 6% smaller than in the measured structure from which it began. The calculation leaves out thermal and zero-point expansion."]}, "run_times": {"this_property": ["HSE06 single point with band energies (54 atoms, 12 k-points, bands at 7 k-points): 38 s on 16 vCPUs (AMD EPYC).", "r²SCAN single point, 2 runs (54 atoms): 11 s (24 k-points) and 16 s (72 k-points) on 16 vCPUs (AMD EPYC).", "r²SCAN single point with band energies, 2 runs (54 atoms, 24 k-points): 14 s (bands at 15 k-points) and 28 s (bands at 71 k-points) on 16 vCPUs (AMD EPYC).", "r²SCAN+SOC single point with band energies (54 atoms, 24 k-points, with a search for the band edges over many further k-points): 2.1 min on 16 vCPUs (AMD EPYC).", "Together these used 62 vCPU-minutes.", "Of these, the runs added for a study of the band edges with spin–orbit coupling (methods run: r²SCAN, r²SCAN+SOC) used 51 vCPU-minutes.", "A calculation may also rest on runs that weren't added for it."]}}